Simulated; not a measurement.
{"what": "The least recoil energy that knocks H off a surface, as in sputtering and in the ion step of plasma atomic layer etching", "surface": "Ge(111), with one H on each top Ge atom", "kick": "It's given to the H atom, along the outward normal.", "series": "Other records change the material, its ending, the modifier, its coverage, the kicked atoms or the angle.", "method": "Born–Oppenheimer molecular dynamics in plane-wave PAW DFT, with r²SCAN in VASP, a cutoff of 400 eV and no dipole correction. It has a shifted 2×2 mesh, Gaussian smearing of 0.08 eV, whose free energy it follows, and the PAW files Ge and H.", "search": "The kicked atoms are given one common velocity, and the rest start still, at 0 K. Velocity Verlet moves them on VASP's forces, with no thermostat and a time step that keeps each move under about 0.1 Å. As bonds stretch, the electrons are solved again from spin-polarised starts, and a lower state is taken. A trial near the threshold then goes back to about where that state became the lower. The energy that it still gains is added to the outward motion of the kicked atoms and their ligands. A trial ends once the leading atom has turned back, or has come clear, with whatever it carries, by 2.5 Å more than the covalent radii's sum and at least 4 Å, or by 0.8 Å less once it's over the whole slab and pulled by under 0.2 eV/Å. One that does neither in 1.6 ps or 700 steps, or that nears the slab's next image, counts as not leaving. One that is clear counts as leaving if it has energy to spare. That is its kinetic energy along the normal, less the binding that remains and the numerical drift of the total energy, of which a hot molecule, or one with atoms that weren't kicked, is charged only its rise's share. The binding comes from the slab and the fragment calculated apart, each neutral and as it stands. Kicks are tried until one that takes it off and one that doesn't lie within 6%. That assumes that a stronger kick never does less, which can fail where the atom runs into others or can take them with it. Where that seemed likely, a weaker kick was tried too.", "limits": "This is one site and one direction, and counts only the first flight. What leaves is taken to be neutral, and the electrons stay in their lowest state that was found. Their total spin is free to change, which a real flight may be too quick for, and would then cost more. There are no vibrations, which would spread the threshold, and no spin–orbit coupling, which would lower it for a heavy open-shell atom. It isn't the ion energy at which sputtering begins, since an ion passes on only part of its energy, and that has to be turned outwards.", "check_against_measurements": "Three thresholds in r²SCAN were checked against electron-beam damage. A threshold's largest part is the energy to free an atom, which was checked by 24 elements' cohesive energies, without zero-point or spin–orbit terms. In r²SCAN those are a mean of 0.36 eV (6%) off, and the differences between elements 0.51 eV (25%), of which 94% have the right sign. The three thresholds meet the marks that were set beforehand, but those differences miss theirs, of 20%, so a comparison between elemental solids is rough. Its bonds to other elements weren't checked.", "slab": "Ge₅₄H₁₈, over 125 Å². The slab was cut from the bulk crystal, with 3 bilayers and an H-capped back. The lowest bilayer and its H are held. Its lattice is r²SCAN+rVV10's, from our DFT code. Its free atoms were relaxed in r²SCAN in VASP, to a largest force of 0.03 eV/Å.", "threshold_in_r²SCAN": {"eV": 3.17, "between_eV": [3.085, 3.255], "found": "as the middle of those two kicks, to within 2.7%", "the_H_leaves_just_above_it_as": "H", "ratio_to_the_frozen_removal_energy": 1.0}, "the_kicked_atoms": {"about": "In r²SCAN, before the kick. Bonds are judged by distance, up to 1.25 times the covalent radii's sum, but none is counted between a compound's cations, and only one for an H on a non-metal. Bader's charges scatter by about 0.1 e between like atoms, and divide a bond between the host's own atoms unreliably.", "kicked_mass_Da": 1.0, "depth_of_the_H_under_the_highest_atom_Å": 0.0, "bonds_to_the_rest_Å": {"H–Ge": [1.55]}, "Bader_charges_e": {"the_kicked_H": -0.28, "mean_of_the_atoms_that_hold_it": {"Ge": 0.28}}, "the_slab's_gap_on_these_k_points_eV": 1.52}, "frozen_removal_energy": {"about": "The energy to take the kicked atoms far away with every atom frozen, theirs and the slab's, as single points on the r²SCAN structure. The slab and the free atoms are each neutral, and each the lowest that a few starting spins led to. The other methods start from r²SCAN's electronic states, and only rVV10 has long-range dispersion. Nothing relaxes, so it's more than a desorption energy.", "eV": {"r²SCAN": 3.16, "r²SCAN+rVV10": 3.17, "PBEsol": 3.15, "RPBE": 2.96, "HSE06": 3.15}, "the_methods": "agree that it costs energy", "spread_eV": 0.22, "spread_%_of_r²SCAN's": 6.9, "moments_in_r²SCAN_μB": {"free H": 1, "the slab that is left": 1.0}}, "trials_in_r²SCAN": [{"kick_eV": 3.085, "outcome": "the H turned back", "after_fs": 46, "steps_calculated": 35, "highest_rise_Å": 2.25, "gained_by_changes_of_spin_state_eV": 0.03, "drift_of_the_total_energy_%_of_the_kick": 0.1}, {"kick_eV": 3.255, "outcome": "H leaves", "after_fs": 20, "steps_calculated": 26, "highest_rise_Å": 2.27, "kinetic_energy_along_the_normal_eV": 0.17, "binding_that_remains_eV": 0.09, "spare_eV": 0.08, "gained_by_changes_of_spin_state_eV": 0.03, "drift_of_the_total_energy_%_of_the_kick": 0.2}, {"kick_eV": 4.724, "outcome": "H leaves", "after_fs": 10, "steps_calculated": 25, "highest_rise_Å": 2.23, "kinetic_energy_along_the_normal_eV": 1.66, "binding_that_remains_eV": 0.09, "spare_eV": 1.56, "gained_by_changes_of_spin_state_eV": 0.03, "drift_of_the_total_energy_%_of_the_kick": 0.2}], "the_slowest_flight_that_left": {"about": "In r²SCAN, after the kick of 3.255 eV. The rise, the kinetic energy and the pull are along the normal, for the centre of mass of the kicked atoms with any ligands that hung on them, less any that have broken away. Their moment is that within the PAW spheres, which hold only part of it.", "columns": ["fs", "rise_Å", "kinetic_energy_eV", "the_cell's_potential_energy_eV", "pull_back_eV_per_Å", "moment_μB"], "rows": [[2.29, 0.53, 2.21, 1.06, 2.66, 0.0], [5.38, 1.05, 0.95, 2.31, 2.06, 0.0], [10.11, 1.57, 0.43, 2.82, 0.64, 0.33], [15.75, 2.01, 0.23, 3.01, 0.3, 0.36]], "hardest_pull_eV_per_Å": 2.66, "at_a_rise_of_Å": 0.53, "as_H_comes_clear": {"angle_from_the_normal_deg": 0, "kinetic_energy_of_its_sideways_motion_eV": 0.0, "kinetic_energy_of_the_slab_eV": 0.02, "largest_move_of_an_atom_of_the_slab_Å": 0.03}}, "least_energy_of_a_particle_that_could_give_the_kick": {"about": "By the kinematics of one elastic head-on collision, from the r²SCAN threshold. They hold only for one direct hit from behind the atom, as by an electron that has crossed a thin foil, and aren't thresholds for a plasma's ions.", "an_ion_eV": {"He": 4.93, "Ne": 17.5, "Ar": 33.0, "Kr": 67.5, "Xe": 105.0}, "an_electron_keV": 1.46}, "tests_of_the_method": {"The frozen removal energy in r²SCAN on a Γ-centred 3×3 mesh": {"eV": 3.16, "difference_eV": 0.0, "difference_%": 0.1}}, "structure": {"about": "In Å, with atoms counted from 0.", "cell": [[12.0, 0.0, 0.0], [-6.0, 10.392, 0.0], [0.0, 0.0, 24.4]], "symbols": ["Ge", "Ge", "Ge", "Ge", "Ge", "Ge", "Ge", "Ge", "Ge", "Ge", "Ge", "Ge", "Ge", "Ge", "Ge", "Ge", "Ge", "Ge", "Ge", "Ge", "Ge", "Ge", "Ge", "Ge", "Ge", "Ge", "Ge", "Ge", "Ge", "Ge", "Ge", "Ge", "Ge", "Ge", "Ge", "Ge", "Ge", "Ge", "Ge", "Ge", "Ge", "Ge", "Ge", "Ge", "Ge", "Ge", "Ge", "Ge", "Ge", "Ge", "Ge", "Ge", "Ge", "Ge", "H", "H", "H", "H", "H", "H", "H", "H", "H", "H", "H", "H", "H", "H", "H", "H", "H", "H"], "positions": [[4.0, 0.0, 3.541], [2.0, 3.464, 3.541], [0.0, 6.928, 3.541], [8.0, 0.0, 3.541], [6.0, 3.464, 3.541], [4.0, 6.928, 3.541], [0.0, 0.0, 3.541], [-2.0, 3.464, 3.541], [-4.0, 6.928, 3.541], [0.0, 9.237, 4.358], [4.0, 2.309, 4.358], [2.0, 5.773, 4.358], [4.0, 9.237, 4.358], [8.0, 2.309, 4.358], [6.0, 5.773, 4.358], [-4.0, 9.237, 4.358], [0.0, 2.309, 4.358], [-2.0, 5.773, 4.358], [-0.002, 9.237, 6.801], [3.999, 2.308, 6.802], [1.999, 5.772, 6.802], [3.998, 9.238, 6.802], [7.999, 2.308, 6.802], [5.998, 5.774, 6.801], [-4.002, 9.236, 6.802], [-0.001, 2.31, 6.802], [-2.001, 5.773, 6.802], [1.999, 8.082, 7.628], [6.0, 1.153, 7.629], [3.999, 4.617, 7.628], [5.996, 8.082, 7.628], [9.999, 1.155, 7.628], [7.998, 4.618, 7.628], [-2.001, 8.083, 7.628], [1.998, 1.154, 7.628], [-0.002, 4.619, 7.629], [2.0, 8.082, 10.076], [6.0, 1.153, 10.077], [4.0, 4.617, 10.077], [5.999, 8.081, 10.076], [10.0, 1.154, 10.077], [7.999, 4.618, 10.076], [-2.0, 8.082, 10.077], [2.0, 1.154, 10.077], [0.0, 4.618, 10.077], [4.0, 6.927, 10.864], [2.002, 10.391, 10.864], [6.001, 3.463, 10.864], [-4.0, 6.927, 10.864], [-5.999, 10.39, 10.864], [-2.0, 3.464, 10.864], [0.001, 6.927, 10.863], [-2.0, 10.391, 10.865], [2.001, 3.463, 10.864], [4.0, 0.0, 2.0], [2.0, 3.464, 2.0], [0.0, 6.928, 2.0], [8.0, 0.0, 2.0], [6.0, 3.464, 2.0], [4.0, 6.928, 2.0], [0.0, 0.0, 2.0], [-2.0, 3.464, 2.0], [-4.0, 6.928, 2.0], [4.004, 6.925, 12.414], [2.005, 10.387, 12.414], [6.006, 3.461, 12.414], [-3.996, 6.924, 12.414], [0.006, -0.004, 12.414], [-1.995, 3.462, 12.414], [0.007, 6.926, 12.414], [-1.995, 10.39, 12.415], [2.005, 3.46, 12.414]], "held_atoms": [0, 1, 2, 3, 4, 5, 6, 7, 8, 9, 10, 11, 12, 13, 14, 15, 16, 17, 54, 55, 56, 57, 58, 59, 60, 61, 62], "kicked_atoms": [63], "direction_of_the_kick": [0, 0, 1], "moves_of_over_0.2_Å_by_the_end_of_the_trial_at_3.255_eV": {"H 63": [0.0, 0.0, 2.27]}}, "run_times": ["r²SCAN relaxation in VASP (72 atoms): 504 s on 32 vCPUs (AMD EPYC).", "single point in VASP (r²SCAN), 6 runs (71 to 72 atoms): 81 to 381 s each on 32 vCPUs (AMD EPYC, Intel Xeon).", "single points of a free atom or molecule in VASP, in several spin states (r²SCAN) (1 atoms): 19 s on 16 vCPUs (Intel Xeon).", "a leg of a r²SCAN trajectory in VASP, 3 runs (72 atoms): 1,413 to 3,880 s each on 32 vCPUs (AMD EPYC, Intel Xeon).", "single points in VASP (r²SCAN, r²SCAN+rVV10, PBEsol, RPBE), 2 runs (71 to 72 atoms): 136 to 463 s each on 32 vCPUs (AMD EPYC).", "single points of a free atom or molecule in VASP, in several spin states (r²SCAN, r²SCAN+rVV10, PBEsol, RPBE) (1 atoms): 44 s on 16 vCPUs (Intel Xeon).", "r²SCAN single point in VASP, with Bader's charges by critic2 (72 atoms): 104 s on 32 vCPUs (AMD EPYC).", "single points in VASP (r²SCAN, HSE06), 2 runs (71 to 72 atoms): 626 to 1,098 s each on 32 vCPUs (AMD EPYC).", "single points of a free atom or molecule in VASP, in several spin states (r²SCAN, HSE06) (1 atoms): 64 s on 16 vCPUs (AMD EPYC)."]}